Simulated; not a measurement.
{"material": "amorphous In₄₁Sn₃₉Zr₂₀ oxide", "family": "amorphous oxide semiconductors", "design": {"base": "In", "second": "Zr", "second_percent": 20, "third": "Sn", "third_percent": 39, "fourth": null, "fourth_percent": 0}, "nominal_atomic_percent": {"In": 14.67, "O": 64.22, "Sn": 13.95, "Zr": 7.16}, "method": "The learned potential PET-MAD-S 1.6 cooled 6 melts of about 100 atoms (starting temperature 3300 to 4100 K) at 74 to 270 K/ps, with its pressure corrected to DFT's, to 45% of their starting temperature, and then to 300 K in a few ps. r²SCAN+rVV10 then relaxed each glass's atoms and volume at 0 K. Springs kept the hot anions from pairing. So fast a quench leaves more disorder than a real glass has, and the composition may really crystallise or unmix. VASP then calculated the cells in r²SCAN+rVV10 at one k-point, without spin. A cell counts as relaxed if no force is over 0.15 eV/Å. A learned potential proposes how the ions follow a strain or a field, and directions in which it slides are pinned. That can leave one cell's modulus a fifth too high. The moduli are Voigt's averages, an upper bound. Neighbours are counted within 1.32 times the cation's usual distance to its three nearest anions, and their means are over the cations. The mean bond length averages each kind of bond's median. The formation energy is from the elements' crystals and molecules, whose runs had their own cutoff and k-meshes, with no correction. The electrons' responses are plain r²SCAN's. ε∞ is from our DFT code, by perturbation theory on a 3×3×3 mesh, with the cells as VASP had relaxed them. The ions' part of κ is VASP's, with Born charges from a finite field at one k-point. The spectrum is VASP's, of independent electrons on a 3×3×3 mesh, with the empty bands raised by HSE06's shift. Tauc's line is fitted where α is 30,000 to 200,000 per cm, and no gap is given where it ends well below the cells' lowest transitions. The index is at 633 nm, from our DFT code's ε∞, with that spectrum's dispersion.", "check_against_measurements": {"summary": "Against measurements on dense films and bulk glasses of oxides and oxynitrides, this method's mean error, and its root-mean-square error in a change, were: density 1% low and 5% (45 cases); Young's modulus 18% low and 21% (29 cases); index 1% high and 3% (34 cases); dielectric constant κ 3% low and 37% (76 cases); Tauc gap 13% low and 23% (31 cases, and 1 with no value). Over amorphous materials of all sorts, they were 1% high and 2% for 50 bond lengths, and 1% high and 13% for 53 coordination numbers. No formation energy or thermal conductivity was compared. Those cases had ε∞ from VASP's finite field at one k-point, so the index and κ with our DFT code's ε∞ haven't been compared with measurements.", "properties": {"density": {"bar": "met", "least_change_taken_as_resolved": "12%"}, "Young's modulus": {"bar": "missed, with an error in a change of 21% (23% among films), against a bar of 11% and 64% for predicting no change", "least_change_taken_as_resolved": "26%"}, "refractive index": {"bar": "missed, with an error in a change of 4.1% among films, against a bar of 3.5% and 19% for predicting no change", "least_change_taken_as_resolved": "7%"}, "dielectric constant κ": {"bar": "missed, with an error in a change of 37% (45% among films), against a bar of 15% and 90% for predicting no change", "least_change_taken_as_resolved": "57%"}, "mean bond length": {"bar": "missed, with an error in a change of 2.7% among films, against a bar of 2% and 22% for predicting no change", "least_change_taken_as_resolved": "4%"}, "mean coordination number": {"bar": "missed, with an error in a change of 13% (15% among films), against a bar of 10% and 69% for predicting no change", "least_change_taken_as_resolved": "17%"}}}, "density_g_per_cm3": {"mean": 6.463, "standard_error": 0.056, "cells": 6}, "youngs_modulus_gpa": {"mean": 121.741, "standard_error": 2.367, "cells": 6}, "refractive_index": {"mean": 2.137, "standard_error": 0.014, "cells": 4}, "static_dielectric_constant": {"mean": 16.789, "standard_error": 0.486, "cells": 4}, "mean_coordination": {"mean": 5.995, "standard_error": 0.015, "cells": 6}, "mean_bond_length_angstrom": {"mean": 2.123, "standard_error": 0.003, "cells": 6}, "formation_energy_ev_per_atom": {"mean": -2.169, "standard_error": 0.013, "cells": 6}, "reuss_lower_bound_on_youngs_modulus_gpa": 111.784, "neighbours": {"In": {"O": {"number": 5.92, "median_distance_angstrom": 2.169}}, "O": {"In": {"number": 1.357, "median_distance_angstrom": 2.169}, "Sn": {"number": 1.242, "median_distance_angstrom": 2.058}, "Zr": {"number": 0.742, "median_distance_angstrom": 2.146}}, "Sn": {"O": {"number": 5.747, "median_distance_angstrom": 2.058}}, "Zr": {"O": {"number": 6.628, "median_distance_angstrom": 2.146}}}, "notes_on_the_results": {"remarks": ["3 of the 6 melts showed Bragg peaks at first, and ended amorphous only when cooled again, faster.", "HSE06's highest filled and lowest empty levels at Γ, which may be a defect's, lie 2.93, 2.84, 2.80, 2.92 eV apart in the cells. It puts the six levels on each side of the gap 1.10 eV further apart, on average, than r²SCAN does.", "No Tauc gap is given, since the fitted line ends below the cells' lowest transitions.", "The cells' own indices are 2.095, 2.142, 2.153, 2.158, and those cells' mean density is 6.471 g/cm³."]}, "run_times": ["r²SCAN response to a field in our DFT code, 4 runs (98 to 103 atoms): 27 to 34 s each on one H100."]}